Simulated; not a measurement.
{"formula": "Zn2TeO5", "space_group": "C2/c", "property": "Bader charges", "method": {"name": "r²SCAN, with Bader's analysis of the density", "program": "our DFT code", "known_error": "In our tests on over 100 crystals, our DFT code's and VASP's mean charges of an element differed by 0.01 e in the median, and by about 0.3 e at most, in perchlorates, where our DFT code's match a calculation with all the electrons."}, "notes": ["A Bader charge is not an oxidation state: in a salt it's usually smaller, and in an alloy it also counts how the atoms share the space.", "Our own script averages the atoms' charges, and gives any maximum of the density on a bond between two like atoms of a non-metal or metalloid to those atoms.", "The values leave out spin–orbit coupling.", "The remaining notes are on the crystal's structure and ground state.", "The gap of an oxide of Zn, Cd, In or tetravalent Sn in r²SCAN is often half the real one."], "structure": {"cell": {"a": 10.284, "b": 5.198, "c": 7.172, "beta": 111.28}, "sites": [["Zn", "8f", 0.1408, 0.4835, 0.2378], ["Te", "4a", 0, 0, 0], ["O", "4e", 0, 0.8287, 0.25], ["O", "8f", 0.0823, 0.3157, 0.4611], ["O", "8f", 0.178, 0.1466, 0.1374]], "relaxed_in": "r²SCAN", "starting_structure": "a calculated one from the Alexandria database"}, "values": {"mean_charges_e": {"Zn": 1.41, "Te": 3.42, "O": -1.25}, "mean_basin_volumes_Å3": {"Zn": 9.2, "Te": 8.6, "O": 12.5}}, "ground_state": {"method": "r²SCAN", "program": "our DFT code", "energy_above_hull_meV_per_atom": 20, "magnetic_order": "none"}, "run_times": {"this_property": ["Our DFT code, r²SCAN single point with Bader charges (16 atoms, 245 k-points): 9 s on 16 vCPUs (AMD EPYC)."]}}